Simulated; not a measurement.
{"formula": "TaMnFeSi", "space_group": "F-43m", "property": "spin–orbit splittings at the band edges", "method": {"name": "r²SCAN with spin–orbit coupling", "program": "dft", "known_error": "In our tests on 11 semiconductors with no atom heavier than tellurium, r²SCAN's split-off energies were typically 5% under the measured ones (in Carrier and Wei, arXiv:cond-mat/0403409), while its gaps are usually too narrow, and its spin splittings have had only one test against measurement (Sakano et al., arXiv:1205.3005)."}, "notes": ["The bands, and so the gap, were made self-consistent with spin–orbit coupling, with no atom moved.", "The remaining notes are on the crystal's structure and ground state.", "r²SCAN puts the magnetic metals Cr, Fe and Co too low in energy beside many of their compounds, so one that has been made can seem unstable, most of all where that element is among its competing phases.", "In an intermetallic compound, boride, carbide or silicide of a transition metal, the gap in r²SCAN can be too wide as well as too narrow."], "caution": "Some of these results are doubtful; see the notes after them.", "values": {"r²SCAN_gap_without_the_coupling_eV": 0.52, "r²SCAN_gap_with_the_coupling_eV": 0.49, "valence_top_at": "Γ", "conduction_bottom_at": "X", "valence_split_off_energy_eV": 0.053, "valence_spin_splitting_meV": 0, "valence_spin_splitting_coefficient_α_eV_Å": "under 0.05", "conduction_spin_splitting_meV": 0, "conduction_spin_splitting_coefficient_α_eV_Å": 0.06}, "structure": {"cell": {"a": 5.794}, "sites": [["Ta", "4a", 0, 0, 0], ["Mn", "4c", 0.25, 0.25, 0.25], ["Fe", "4d", 0.75, 0.75, 0.75], ["Si", "4b", 0.5, 0.5, 0.5]], "relaxed_in": "r²SCAN", "starting_structure": "a calculated one from the Open Quantum Materials Database"}, "ground_state": {"method": "r²SCAN", "program": "dft", "energy_above_hull_meV_per_atom": 126, "magnetic_order": "none"}, "notes_on_the_results": {"notes": ["r²SCAN's gap with the coupling, 0.49 eV, is well under HSE06's with spin–orbit coupling, 1.20, which can make the spin splittings many times too large.", "Without the coupling, the valence edge at Γ is a threefold level. With it, the edge there is twofold, counting spins, and a fourfold level lies 53 meV lower, which is the split-off energy. The coupling has the reverse of its sign in p orbitals, so papers often give this energy a minus sign.", "Without the coupling, the conduction edge isn't a threefold level that lies clear of the other bands, so it gets no split-off energy.", "Spins at the valence edge: the band's two branches lie within 1 meV of each other. Near Γ they have no splitting that is linear in k, or one with a coefficient under 0.05 eV Å.", "Spins at the conduction edge: the band's two branches lie within 1 meV of each other. Near X they part by 2αk, with a linear coefficient α of 0.06 eV Å across [1 0 0] and next to nothing along it. The spins turn the opposite way to k as k goes round the point, in Dresselhaus's pattern. Their component along any one axis makes up at most 50% of their squared length, with each direction of k weighted by its splitting squared. The points that are equivalent to it, or nearly, have other axes, and over them all the share is 33%. Rashba's pattern makes up 0% of the spins' squared length, with the same weights."]}, "run_times": {"this_property": ["r²SCAN+SOC single point with band energies (4 atoms, 7×7×7 k-mesh, with a search for the band edges over many further k-points): 9 s on 4 vCPUs (AMD EPYC)."]}}